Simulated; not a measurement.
{"formula": "LaAgOS", "space_group": "P4/nmm", "property": "point defect", "of": {"defect": "S on O's site"}, "method": {"name": "DD-RSH-CAM supercell at one k-point, with the atoms held where r²SCAN left them after a search in PBEsol, and corrected for its size", "program": "VASP 6.6.1, with our DFT code for the band gap and the permittivities, and pydefect 0.10.1 for the correction"}, "notes": ["Charges from +2 to −2 were calculated, in a supercell of 64 atoms whose images lie 11.5 Å apart. There, at one mean-value k-point, away from Γ, VASP relaxed 16 defect structures with PBEsol, and then, with r²SCAN, the best at each charge that the defect held. A relaxation stops, often at its first step in the second functional, once it is predicted to gain under 4 meV more in the first or 8 meV in the second, and that gain is counted. One that runs out of steps may have up to 50 meV left. The size correction (after Kumagai and Oba) uses a static permittivity of 16 to 32 by axis.", "An electron that might trap itself beside it wasn't sought. Only the nearest neighbours are listed, so longer bonds may be left out.", "In our tests on nine oxides of Zn, Cd or main-group metals, DD-RSH-CAM's gap was always wider than the measured one, by 0.7 eV on average. So this gap may be too wide, and levels may lie nearer one edge or both than is given.", "The remaining notes are on the crystal's structure and ground state.", "r²SCAN puts Cu's and Ag's filled d levels too high, so such a compound's gap is typically 0.6 to 1.1 eV too narrow, and can close."], "caution": "Some of these results are doubtful; see the notes after them.", "structure": {"origin_choice": 2, "cell": {"a": 4.069, "c": 9.1}, "sites": [["Ag", "2a", 0.75, 0.25, 0], ["La", "2c", 0.25, 0.25, 0.3646], ["O", "2b", 0.75, 0.25, 0.5], ["S", "2c", 0.25, 0.25, 0.8081]], "relaxed_in": "r²SCAN", "starting_structure": "a measured one from the Crystallography Open Database"}, "values": {"host_band_gap_eV": 2.81, "stable_charges": [2, 0], "further_charges_may_be_stable": true, "transition_levels": [{"charges": "+2/0", "above_valence_band_eV": 0.72, "below_conduction_band_eV": 2.09}]}, "ground_state": {"method": "r²SCAN", "program": "our DFT code", "energy_above_hull_meV_per_atom": 0, "magnetic_order": "none"}, "notes_on_the_results": {"notes": ["The perfect crystal gains by a distortion that a defect or a carrier set off in another calculation, so it is probably unstable at 0 K, and these numbers are for the undistorted form.", "VASP then ran DD-RSH-CAM on two of the defect's structures and on the perfect cell, with the atoms held. Those are the states that were stable in r²SCAN or might become so, and the hybrid hasn't tested any other charge. The valence-band top is the perfect cell's highest level, moved by r²SCAN's step from its k-point to the true top, and the gap of 2.8 eV is DD-RSH-CAM's by our DFT code. DD-RSH-CAM's share of exact exchange falls from 100% at short range to 16% at long range, which is the inverse of the crystal's electronic permittivity, and is half way between at 0.4 Å.", "As the Fermi level rises through the gap, the defect's charge goes from +2 to 0. (+2/0) lies 0.72 eV above the valence-band top and 2.09 eV below the conduction-band bottom. It takes more than one electron at once, and there the charge +1 lies at most 0.72 eV higher (which is what a free hole adds to the charge of 0), so the size of any negative U isn't known. No negative state was found to be stable in the gap.", "Counting from the valence-band top, the study from r²SCAN's energies, in HSE06's gap of 2.4 eV, has (+2/0) at 0.36 eV. That puts (+2/0) 2.01 eV below HSE06's conduction-band bottom.", "At a charge of 0, it has 4 La at 2.63 Å and 4 O at 2.95 Å, where O had 4 La at 2.38 Å and 4 O at 2.88 Å. At a charge of +2, it has 3 O at 1.69 to 3.00 Å, where O had 4 La at 2.38 Å and 4 O at 2.88 Å (of which 4 La are now 2.66 to 2.90 Å away and 1 O is now 3.30 Å away), and lies 0.6 Å off the site.", "At a charge of +2, DD-RSH-CAM leaves a force of 0.9 eV/Å, net of any in the perfect cell, on an atom, so that state might gain up to some tenths of an eV by relaxing."], "on_the_method": {"known_error": "This sort of defect wasn't checked systematically, but donors' levels deeper than 0.1 eV were 0.4 eV from measured ones on average, and anion vacancies' 0.2 eV."}}, "run_times": {"this_property": ["Our DFT code, r²SCAN DFPT permittivity and Born charges with their ground state (8 atoms, 100 k-points, further k-points of its own for the field's response): 37 s on 4 vCPUs (AMD EPYC).", "Our DFT code, RPA@r²SCAN dielectric matrix at one q-point with its ground state (8 atoms, 4 k-points, 628 empty bands, 150 eV screening cutoff): 10 s on 16 vCPUs (AMD EPYC).", "Our DFT code, DD-RSH-CAM single point (8 atoms, 64 k-points): 25 s on 16 vCPUs (AMD EPYC).", "Our DFT code, r²SCAN single point (8 atoms, 64 k-points): 6 s on 4 vCPUs (AMD EPYC).", "Our DFT code, HSE06 single point (8 atoms, 64 k-points): 19 s on 16 vCPUs (AMD EPYC).", "Our DFT code, r²SCAN single point with band energies (8 atoms, 128 k-points, bands at 4 k-points): 9 s on 4 vCPUs (AMD EPYC).", "Our DFT code, r²SCAN DFPT Γ-point phonons, permittivity and Born charges with their ground state (8 atoms, 100 k-points, further k-points of its own for the field's response): 22 s on 16 vCPUs (AMD EPYC).", "pydefect, finite-size charge corrections, 20 runs: 2 to 4 s each on 4 vCPUs, summing to 47 s.", "Its runs, timed or not, include those on the perfect crystal, and the semilocal search for the defect's structures."]}}